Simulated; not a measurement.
{"formula": "Mg(OH)2", "space_group": "P-3m1", "property": "the optical frequencies, with the atoms that move in each", "method": {"name": "lattice dynamics at Γ, starting from the crystal as relaxed in AM05", "program": "VASP 6.6.1", "run_in": "AM05", "as_run": ["VASP calculated the vibrations at Γ from displacements in AM05, for the relaxed crystal."], "in_general": "The harmonic frequencies at the zone centre of the primitive cell are calculated in the ground state's own method and magnetic order, for a metal or an insulator. They leave out the longitudinal shift, anharmonicity and the rest of the zone, so they can't show that a crystal is stable. Against 15 or more crystals' measurements, r²SCAN's and HSE06's highest frequency was typically 2 or 3% off, more if soft. Our DFT code gives the force constants, or VASP the forces on displaced atoms, from which our own scripts take them. The scripts impose the crystal's symmetry and the acoustic sum rule, and find the modes."}, "notes": ["VASP calculated the vibrations at Γ from displacements in AM05, for the relaxed crystal."], "structure": {"cell": {"a": 3.165, "c": 4.679}, "sites": [["Mg", "1a", 0, 0, 0], ["O", "2d", "1/3", "2/3", 0.2221], ["H", "2d", "1/3", "2/3", 0.4299]], "relaxed_in": "AM05", "starting_structure": "a measured one from the Crystallography Open Database"}, "values": {"lowest_optical_vibration_at_Γ_in_cm⁻¹": 270, "highest_vibration_at_Γ_without_the_longitudinal_shift_in_cm⁻¹": 3686}, "notes_on_the_results": {"notes": ["Optical vibrations at Γ in cm⁻¹, each with the element that has the largest share of its kinetic energy: 270 (×2, 99% O), 356 (×2, 58% Mg), 396 (×2, 93% H), 438 (94% O), 471 (58% Mg), 818 (×2, 99% H), 3631 (94% H), 3686 (94% H). In a polar crystal these are the transverse frequencies.", "Each element's frequency in cm⁻¹, if one of its atoms moved in every primitive cell, all in step, with the other atoms held, as a root mean square over sites and directions: Mg 305, O 592 and H 2116. That leaves out the forces between an atom and its own copies, the nearest 3.2 Å away, so an atom that moved alone could be far faster. The root mean square of all the frequencies at Γ, with the three acoustic ones as zero, is 1396 cm⁻¹."]}, "run_times": {"this_calculation": ["VASP, AM05 forces in one displaced cell for Γ phonons, 5 runs (5 atoms, 245 k-points): 18 to 21 s each on 16 vCPUs, summing to 98 s."]}}